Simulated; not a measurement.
{"formula": "BaBiO3", "space_group": "C2/m", "property": "point defect", "of": {"defect": "F on O's site", "site": ["O", "8j", 0.0396, 0.2577, 0.3011]}, "method": {"name": "r²SCAN supercell at one k-point, searched from several starting structures in PBEsol, relaxed in VASP, given its energies by single points in our DFT code, corrected for its size, and set against HSE06's band edges", "program": "VASP 6.6.1 for the supercells' structures, with our DFT code for their energies, our DFT code for the band edges and the permittivity, and pydefect 0.10.1 for the correction", "known_error": "Twenty donors' levels were 0.15 eV from measured ones on average, but the seven deeper than 0.1 eV were 0.4 off and the worst 1.4; formation energies were 0.5 eV off for Schottky and Frenkel pairs, nearly all in halides, and a like calculation of neutral oxygen vacancies was 0.8 eV off. All those tests but the oxygen vacancies' had VASP's energies for the supercells, and not our DFT code's. The cells weren't relaxed again in our DFT code, which would usually change the energies only slightly."}, "notes": ["F₂ and O₂ are taken as no richer than at 1000 K and 1 bar, and all else is at 0 K.", "Only the nearest neighbours are listed, so longer bonds may be left out."], "caution": "Some of these results are doubtful; see the notes after them.", "structure": {"cell": {"a": 10.641, "b": 6.15, "c": 6.207, "beta": 125.33}, "sites": [["Ba", "4i", 0.2489, 0, 0.7425], ["Bi", "2a", 0, 0, 0], ["Bi", "2d", 0, 0.5, 0.5], ["O", "4i", 0.2606, 0, 0.1886], ["O", "8j", 0.0396, 0.2577, 0.3011]], "relaxed_in": "r²SCAN", "starting_structure": "a measured one from the Crystallography Open Database"}, "values": {"host_band_gap_eV": 0.68, "stable_charges": [1, 0], "further_charges_may_be_stable": true, "transition_levels": [{"charges": "+1/0", "above_valence_band_eV": null, "below_conduction_band_eV": null}], "formation_energy_with_fermi_level_at_valence_band_top_eV": {"+1": 0.35, "0": null}, "formation_energy_with_fermi_level_in_mid_gap_eV": 0.69, "growth_for_these_energies": {"favours_the_defect": "most", "chemical_potentials_from_elements_at_0_K_eV": {"F": -3.81, "O": -1.1}, "in_equilibrium_with": ["solid BaF₂ from the Materials Project", "solid BaBi₂O₄ (structure by analogy)"]}}, "ground_state": {"method": "r²SCAN", "program": "our DFT code", "energy_above_hull_meV_per_atom": 0, "magnetic_order": "none"}, "notes_on_the_results": {"notes": ["Charges from +1 to −1 were calculated, in a supercell of 60 atoms whose images lie 10.6 Å apart. There, at one mean-value k-point, away from Γ, VASP relaxed ten defect structures with PBEsol, and then, with r²SCAN, the best at each charge that the defect held. A relaxation stops, often at its first step in the second functional, once it is predicted to gain under 4 meV more in the first or 8 meV in the second, and that gain is counted. One that runs out of steps may have up to 50 meV left. The size correction (after Kumagai and Oba) uses a static permittivity of 30 to 40 by axis. Of two sites it is on the one that is lowest at a charge of +1, by 0.12 eV in PBEsol. Its other charges were started only there, and on another site its levels may differ.", "Aligned by the mean electrostatic potential, HSE06's valence-band top lies 0.32 eV below r²SCAN's, and its conduction-band bottom 0.09 eV above r²SCAN's, whose gap is 0.28 eV with the supercell's settings. These values leave out spin–orbit coupling, which narrows the ground state's gap by 0.07 eV. Unless it is said below, a deep level stays put while those edges move, so its depth changes by that edge's shift.", "The formation energies and levels are from single points in our DFT code with r²SCAN, at the same k-point, on the structures that VASP relaxed: the perfect cell's and the defect's at charges of +1, 0 and −1. The elements' energies are our DFT code's too, as the chemical potentials are. The structures, the spins, the orbitals that decide which states count and the band masses are VASP's. So are r²SCAN's own gap and band edges above.", "The level (+1/0) isn't settled: at a charge of 0, not every starting structure settled in the search for a distortion that traps its electron. It isn't known whether the defect can turn negative.", "At a charge of +1, it has 2 Bi at 2.33 to 2.47 Å and 2 Ba at 2.74 Å, where O had 2 Bi at 2.13 to 2.30 Å and 2 Ba at 2.81 to 2.84 Å, and lies 0.4 Å off the site.", "These further numbers aren't settled. A state at a charge of 0 isn't counted, since a carrier might trap itself more deeply. If it is counted, then by r²SCAN's own states, at +1, 0 and −1, (+1/0) lies 0.23 eV inside the conduction band.", "These numbers aren't settled, and are only for information. With the Fermi level at the valence-band top, the formation energy came out at 1.02 eV or less at a charge of 0. A bound isn't a run's energy, but that of the next charge with a weakly bound carrier added.", "With the Fermi level at the valence-band top, the formation energy is 1.99 eV at a charge of −1. By these runs that charge is never stable, and in a larger cell the defect may not keep it.", "The remaining notes are on the crystal's structure and ground state.", "In r²SCAN, a gap as narrow as this crystal's is often half the real one, or less."]}, "run_times": {"this_property": ["Our DFT code, r²SCAN single point, 6 runs: from 8 s (10 atoms, 60 k-points) to 42 s (60 atoms, 1 k-point, spin-polarised) on 4 vCPUs (Intel Xeon), summing to 2.5 min.", "Our DFT code, HSE06 single point with band energies (10 atoms, 105 k-points, bands at 7 k-points): 82 s on 16 vCPUs (AMD EPYC).", "Our DFT code, r²SCAN single point with band energies (10 atoms, 5×5×5 k-mesh, bands at 4 k-points): 23 s on 4 vCPUs (Intel Xeon).", "Our DFT code, r²SCAN DFPT Γ-point phonons, permittivity and Born charges with their ground state (10 atoms, 5×5×5 k-mesh, 7×7×7 k-mesh for the density and further k-points of its own for the field's response): 50 s on 16 vCPUs (AMD EPYC).", "pydefect, finite-size charge corrections, 9 runs: 1 to 2 s each on 4 vCPUs, summing to 17 s.", "Its runs, timed or not, include those on the perfect crystal, and any on an element, but not those behind its hull of competing phases."]}}